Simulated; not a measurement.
{"formula": "La2Fe3Si5", "space_group": "Ibam", "property": "electric field gradients and quadrupole couplings", "method": {"name": "r²SCAN", "program": "dft", "known_error": "In our tests on 74 crystals, none a known magnet or with a U, 83 quadrupole couplings lay typically 10% from the measured ones, but small ones can be far off, and in four salts with nearly degenerate d orbitals Fe's Mössbauer splittings were mostly 1.6 to 3 times too large."}, "notes": ["The gradients are for atoms at rest. Vzz is the tensor's principal value of largest size. A coupling is the size of eQVzz/h, for the isotope's tabulated quadrupole moment Q (Stone, IAEA, INDC(NDS)-0833, 2021). A site's number counts its element's sites in the structure's order.", "The remaining notes are on the crystal's structure and ground state.", "r²SCAN puts the magnetic metals Cr, Fe and Co too low in energy beside many of their compounds, so one that has been made can seem unstable, most of all where that element is among its competing phases.", "r²SCAN can give a metal moments that are too large, or that the real one lacks, and can choose the wrong order."], "caution": "Some of these results are doubtful; see the notes after them.", "structure": {"cell": {"a": 9.79, "b": 12.137, "c": 5.628}, "sites": [["La", "8j", 0.2338, 0.3682, 0], ["Fe", "4a", 0, 0, 0.25], ["Fe", "8j", 0.0939, 0.6392, 0], ["Si", "4b", 0.5, 0, 0.25], ["Si", "8g", 0, 0.2203, 0.25], ["Si", "8j", 0.1566, 0.1036, 0]], "relaxed_in": "r²SCAN", "starting_structure": "a guess, made by putting other elements into a known structure and scaling its cell"}, "values": {"sites": {"La": {"Vzz_1e21_V_per_m2": -3.54, "asymmetry": 0.32, "isotope": "139La", "quadrupole_coupling_size_MHz": 17.7, "highest_NQR_line_MHz": 3.74}, "Fe1": {"Vzz_1e21_V_per_m2": -3.08, "asymmetry": 0.84}, "Fe2": {"Vzz_1e21_V_per_m2": 3.62, "asymmetry": 0.6}, "Si1": {"Vzz_1e21_V_per_m2": 3.3, "asymmetry": 0.75}, "Si2": {"Vzz_1e21_V_per_m2": 3.27, "asymmetry": 0.53}, "Si3": {"Vzz_1e21_V_per_m2": -3.71, "asymmetry": 0.43}}}, "ground_state": {"method": "r²SCAN", "program": "dft", "energy_above_hull_meV_per_atom": 51, "magnetic_order": "antiferromagnetic"}, "notes_on_the_results": {"notes": ["At Fe1, Fe2, Si1, Si2 and Si3, a coarser mesh of k-points may change the gradient by up to a quarter, or by 0.04 × 10²¹ V/m² where it is small.", "The gradients are those of the magnetic state, whose order, uneven filling of the orbitals or slight distortion can give a site a gradient or an asymmetry that the structure's symmetry forbids. Where it makes a site's atoms differ, the largest is given. Vzz runs from +3.27 to +3.62 at Fe2 and from −3.71 to −3.25 at Si3. An NQR line leaves out the hyperfine field of that order, which would split it.", "Where the asymmetry is near 1, Vzz's sign and axis say little.", "The remaining notes are on the crystal's structure and ground state.", "In its magnetic order, a distortion strains the crystal by up to 0.2% and shifts atoms by up to 0.03 Å, which is averaged out in the structure that is given."]}, "run_times": {"this_property": ["r²SCAN single point with electric field gradients, 2 runs (40 atoms, spin-polarised): 3.7 min (180 k-points) and 4.0 min (96 k-points) on 16 vCPUs."]}}